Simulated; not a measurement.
{"formula": "KAlP2S7", "space_group": "C2", "property": "relaxed structure and formation energy", "method": {"name": "r²SCAN", "program": "dft", "known_error": "On compounds other than oxides and halides in our tests, it missed measured formation enthalpies by 0.06 eV per atom and volumes by 1.6% on average. Its competing phases and elements may have used any of our builds. Put on one zero, their energies agreed within 0.13 meV per atom in nine of ten, but about one magnetic run in fifty ended in another state."}, "notes": ["The hull is built from a list of measured and predicted phases of these elements, in the same method. Most of those were relaxed by a learned potential and then loosely by DFT, which in a few left the potential's cell as it was.", "A label such as S1 counts that element's sites, in the structure's order.", "The formation energy is relative to bcc K, fcc Al, black P (measured enthalpies usually start from red P or else from white P, which lies higher) and orthorhombic S₈.", "Our list of phases has no other structure of this formula, so none was compared.", "The gap in r²SCAN is typically 20 to 30% too narrow, by our tests."], "structure": {"cell": {"a": 8.559, "b": 9.685, "c": 6.43, "beta": 97.01}, "sites": [["K", "2a", 0, 0, 0], ["Al", "2b", 0, 0.602, 0.5], ["P", "4c", 0.2029, 0.2561, 0.5758], ["S", "2b", 0, 0.1276, 0.5], ["S", "4c", 0.147, 0.4299, 0.7236], ["S", "4c", 0.1631, 0.6298, 0.2235], ["S", "4c", 0.1805, 0.7733, 0.6773]], "relaxed_in": "r²SCAN", "before_relaxation": {"source": "a calculated one from the Open Quantum Materials Database", "space_group": "C2", "cell": {"a": 8.588, "b": 9.693, "c": 6.449, "beta": 97.76}, "sites": [["K", "2a", 0, 0, 0], ["Al", "2b", 0, 0.5945, 0.5], ["P", "4c", 0.2033, 0.2473, 0.5771], ["S", "2b", 0, 0.1174, 0.5], ["S", "4c", 0.1465, 0.4206, 0.7257], ["S", "4c", 0.1601, 0.621, 0.2217], ["S", "4c", 0.1822, 0.7655, 0.6767]]}}, "values": {"formation_energy_eV_per_atom": -0.751, "energy_above_hull_meV_per_atom": 0, "cohesive_energy_eV_per_atom": 3.65, "band_gap_eV": 2.95, "gap_is_direct": false, "least_direct_gap_eV": 2.96, "density_g_per_cm3": 2.21, "volume_Å3_per_atom": 24.05, "magnetic_order": "none", "dimensions_of_bonding": 3, "is_polar": true, "nearest_neighbours_Å": {"P–S": 2.02, "Al–S": 2.41, "K–S": 3.38}, "neighbours": {"K": "10 S (8 at 3.38 to 3.60 and 2 at 4.05 Å) [2 more S at 4.17 Å]", "Al": "6 S (2 at 2.41 and 4 at 2.45 Å) [AlS₆ octahedron, angles 83 to 102°]", "P": "4 S (2 at 2.02, 1 at 2.03 and 1 at 2.14 Å)", "S1": "2 P at 2.14 Å (109° apart) and 2 K at 3.44 Å", "S2 and S4": "1 P at 2.02 Å, 1 Al at 2.45 Å (P–S–Al 85 to 115°) and 1 K at 3.38 to 3.51 Å", "S3": "1 P at 2.03 Å, 1 Al at 2.41 Å (P–S–Al 86°) and 2 K at 3.60 and 4.05 Å"}, "shortest_distances_of_other_pairs_Å": {"K–P": 4.21}, "lowest_mixture_of_other_formulas": [{"formula": "AlPS4", "space_group": "P-42c", "share_of_atoms": 0.545, "formation_energy_eV_per_atom": -0.699, "structure_is_from": "the Materials Project"}, {"formula": "K2P2S6", "space_group": "Immm", "share_of_atoms": 0.455, "formation_energy_eV_per_atom": -0.795, "structure_is_from": "the Materials Project"}], "energy_above_that_mixture_meV_per_atom": -9}, "notes_on_the_results": {"notes": ["DFT reaches this structure both by itself and after a learned potential has taken the relaxation's first steps. No distortion of lower symmetry was looked for, except any that an order of spins or orbitals brings, so the crystal may be unstable against one.", "Through its 6 S, Al shares edges with 2 P, and corners with 2 P. Through its 4 S, P shares an edge with 1 Al, and corners with 1 Al and 1 P (P–S–P 109°). That count leaves out K.", "No moments survive from a start with parallel spins.", "The band gap is indirect, from a point near k = (0, 0.33, 0) to Γ. At their nearest, the two edges' k-points lie 0.22 Å⁻¹ apart. The least direct gap lies at Γ. Here k is in the reciprocal axes of the conventional cell."]}, "run_times": {"relaxation_and_ground_state": ["The learned potential PET-MAD, first guess at the structure, which DFT may not use (11 atoms): 13 s on 4 vCPUs (AMD EPYC).", "r²SCAN single point, 3 runs (11 atoms): from 18 s to 33 s (both of those: 36 k-points, spin-polarised) on 4 vCPUs (Intel Xeon), summing to 76 s.", "r²SCAN relaxation, 2 runs (11 atoms): 25 s (36 k-points, 7 steps) and 28 s (24 k-points, 6 steps) on 4 vCPUs (Intel Xeon).", "r²SCAN single point with band energies (11 atoms, 36 k-points, bands at 101 k-points): 10 s on 16 vCPUs (Intel Xeon).", "r²SCAN single point with band energies (11 atoms, 36 k-points, bands at 14 k-points): 19 s on 4 vCPUs (Intel Xeon).", "Together these used 13 vCPU-minutes."]}}